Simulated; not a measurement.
{"material": "amorphous SiO₂/largely crystalline HfO₂ with an oxide layer of 75% Ba and 25% Ti", "family": "dipole layers between amorphous silica and largely crystalline hafnia", "design": {"dopant": "Ba", "codopant": "Ti", "share": 25}, "added_cations_1e14_per_cm2": {"Ba": 5.44, "Ti": 1.81}, "method": "Learned potentials made this structure. NEP89 quenched the two films, and PET-MAD relaxed them, and then, with every mass set to 25 u, melted the middle of the stack at 5000 K, held it at 3200 K for 4.5 ps, cooled it to 1400 K in 9 ps and then to 100 K, and relaxed it. r²SCAN at 500 eV (PAW, Γ point, dipole correction) then relaxed it for up to 12 steps, towards 0.12 eV/Å. Atoms tagged 0 stayed where the potentials put them, and those tagged 2 moved as one body. The undoped stacks' and crystalline oxides' values were calculated beforehand in the DFT code, with the same PAW files. A threshold shift is the vacuum step of a blank, which is the same stack with a layer of HfO₂, less this stack's.", "check_against_measurements": "This method missed its check: for six elements, differences between mean shifts were 0.32 V off, where 0.25 was allowed and predicting no change gives 0.44. That supports a large change's direction, and not its size. The other quantities are unchecked. No measured shift was compared for Ba. Measured with Ti alone, in other stacks: about +0.25 V for 1 nm of its oxide (Maeng et al., Applied Physics Letters 96, 082905, 2010).", "limits": "There is no silicon channel, gate metal or fixed charge, and the layer was put at the interface by hand. The potentials have no explicit long-range electrostatics. PET-MAD's energies favour large dipoles more than r²SCAN's do, so it probably exaggerates differences between layers. The slab's free faces can set its gap. The melt's height is fixed by an assumed volume for each oxide, which the added thickness mostly repeats.", "note": "This is one small glass. Its step scatters from glass to glass by 0.6 to 1.2 V, depending on the layer, so only the mean of many is a prediction. A state's shares are as the DFT code divides it among the atoms, and another division would give other shares.", "zero_of_the_shifts": "The blank only adds HfO₂ to HfO₂, which should shift nothing, yet its vacuum step lies 0.26 ± 0.05 V from that of the stack with no layer, for an unknown cause. So the zero of these shifts is unsure by about that much, and those from the blank were mostly more negative than the measured ones.", "threshold_shift_of_all_cells_V": {"mean": -1.033, "standard_error": 0.081, "cells": 127, "mean_from_the_stack_with_no_layer": -0.768}, "r2SCAN": {"vacuum_step_hafnia_less_silica_eV": -0.353, "slab_gap_eV": 3.112, "highest_filled_state_shares": {"Si": 0.02, "O": 0.96, "Hf": 0.0, "Ba": 0.02, "Ti": 0.0}, "lowest_empty_state_shares": {"Si": 0.0, "O": 0.18, "Hf": 0.03, "Ba": 0.0, "Ti": 0.78}, "threshold_shift_V": -1.341, "largest_force_left_eV_per_angstrom": 0.343, "dopants": {"Ba": {"effective_coordination_number": 5.4, "oxygen_bond_angstrom": 2.694, "share_of_its_oxygens_on_Si": 0.59, "share_of_its_oxygens_on_Hf": 0.41}, "Ti": {"effective_coordination_number": 4.23, "oxygen_bond_angstrom": 1.865, "share_of_its_oxygens_on_Si": 0.11, "share_of_its_oxygens_on_Hf": 0.78}}, "Si_O_Si_bridges": 43, "oxygens_on_one_Si": 10, "O_O_bonds": 0}, "structure_from_the_learned_potentials": {"cell_angstrom": [10.5, 10.5, 30.0], "elements": "Si O O O O O Si O O O O O Si Si O Si O O O Si O O O Si O Si Si Si O O Si Si O Si Si Si O O O Si Si O Si O O Si O O O O O Si O Si O O O O Si O Si O Si O O O O O O O O O O O O O O O Hf Hf O O O O O Hf Hf Hf Hf O O O O O O O Hf O Hf Hf O Hf O Hf Hf O O O O O Hf O O O O O O Hf O O O Hf O O Hf Hf O Hf O O Hf O Hf Hf O Hf O O O O O O Hf Hf O Ba O Ti Ba Ba Ba O O O Ba Ti O O O Ba O O", "tags": "110111110011111110000100100001110110001000001000001010101010001011100111111222121221212111212211212222212221112112122112121111122212212211122211111111111111111111", "positions_angstrom": [[10.375, 3.154, 11.541], [3.549, 3.896, 12.128], [5.498, 1.942, 8.068], [5.686, 7.814, 11.941], [9.176, 4.2, 11.557], [3.662, 8.116, 9.964], [2.654, 6.92, 9.638], [0.918, 0.423, 14.29], [8.62, 5.064, 6.968], [3.021, 6.167, 8.274], [7.188, 2.727, 13.873], [5.165, 1.908, 12.443], [4.963, 8.709, 10.817], [6.777, 2.224, 12.32], [1.814, 2.99, 14.789], [8.703, 7.211, 15.004], [7.079, 5.661, 12.198], [2.45, 4.68, 6.065], [6.457, 4.384, 8.297], [3.416, 8.642, 6.529], [3.221, 0.674, 7.708], [8.021, 5.607, 9.671], [1.993, 8.897, 7.325], [6.089, 3.212, 7.245], [7.762, 7.64, 13.657], [8.752, 9.887, 7.59], [2.376, 6.126, 6.759], [6.188, 8.374, 8.08], [5.011, 3.895, 6.242], [3.681, 1.808, 10.207], [2.294, 4.916, 11.971], [3.774, 2.319, 11.804], [9.232, 0.253, 6.29], [7.72, 4.738, 11.055], [1.039, 7.194, 13.751], [0.744, 7.982, 7.851], [3.233, 3.182, 8.06], [9.786, 8.64, 7.762], [1.163, 7.621, 9.396], [7.53, 5.58, 8.084], [8.826, 3.444, 6.869], [0.48, 1.343, 7.908], [0.002, 1.269, 6.348], [3.533, 9.895, 5.498], [2.768, 5.97, 10.87], [3.462, 3.5, 6.461], [7.404, 2.807, 6.398], [4.726, 8.61, 7.462], [8.807, 0.345, 8.909], [3.287, 2.171, 5.554], [5.366, 6.707, 14.206], [3.953, 1.818, 8.609], [2.51, 1.56, 12.552], [2.821, 0.724, 6.101], [1.763, 5.746, 13.228], [9.991, 2.781, 5.941], [7.658, 0.983, 11.933], [9.069, 2.975, 8.411], [6.434, 6.876, 13.052], [6.768, 6.92, 7.662], [9.789, 1.638, 8.968], [0.836, 6.633, 6.921], [1.379, 1.838, 13.76], [7.237, 9.408, 7.416], [4.244, 9.891, 11.588], [1.193, 3.992, 11.214], [0.012, 2.463, 13.002], [3.229, 7.18, 5.848], [1.272, 0.677, 5.587], [0.706, 8.202, 12.52], [6.823, 3.387, 11.115], [6.1, 8.774, 9.639], [0.98, 5.294, 20.498], [8.94, 3.605, 18.828], [3.771, 3.387, 18.684], [10.126, 5.278, 24.452], [2.069, 5.284, 24.492], [7.637, 3.536, 22.684], [2.514, 1.675, 19.148], [0.921, 0.028, 24.072], [7.607, 2.061, 16.764], [10.163, 3.527, 22.495], [2.07, 8.777, 24.492], [6.331, 5.315, 20.754], [4.87, 5.29, 24.433], [10.393, 0.059, 20.361], [3.501, 8.782, 22.957], [10.387, 3.499, 20.32], [2.414, 5.303, 18.983], [2.676, 5.098, 16.97], [4.872, 1.789, 24.435], [1.024, 8.745, 20.768], [10.163, 7.03, 22.496], [4.912, 7.034, 22.475], [1.043, 1.752, 20.599], [3.887, 10.389, 18.974], [8.754, 5.285, 22.98], [6.545, 7.103, 18.83], [8.753, 1.786, 22.979], [0.921, 7.03, 24.074], [7.639, 7.037, 22.684], [6.162, 0.038, 24.067], [4.87, 8.787, 24.431], [2.546, 8.722, 19.396], [0.922, 3.529, 24.074], [2.383, 0.03, 22.674], [4.91, 3.533, 22.479], [6.321, 1.88, 20.077], [1.313, 7.146, 18.785], [2.431, 1.516, 17.126], [6.163, 3.536, 24.067], [9.002, 1.764, 20.759], [3.826, 7.076, 18.814], [7.31, 5.287, 24.496], [1.277, 3.488, 18.785], [2.385, 3.533, 22.677], [10.126, 8.786, 24.451], [3.019, 3.23, 16.433], [9.006, 8.64, 15.64], [2.072, 1.779, 24.491], [8.95, 8.888, 20.779], [6.163, 7.037, 24.064], [3.75, 5.247, 20.676], [3.815, 8.686, 20.907], [5.129, 6.979, 20.38], [7.746, 5.361, 19.288], [1.397, 10.346, 18.916], [3.502, 1.782, 22.96], [7.313, 1.789, 24.502], [7.635, 0.039, 22.685], [5.155, 3.596, 20.182], [7.31, 8.789, 24.497], [3.501, 5.285, 22.959], [5.294, 0.082, 20.333], [2.382, 7.032, 22.672], [8.753, 8.788, 22.978], [9.026, 5.264, 20.868], [1.938, 7.937, 14.853], [3.868, 1.788, 20.792], [4.91, 0.036, 22.478], [10.13, 1.779, 24.448], [10.161, 0.026, 22.492], [10.415, 7.043, 20.365], [7.936, 1.686, 18.775], [9.338, 0.261, 18.639], [9.358, 3.924, 15.398], [4.88, 3.214, 15.804], [7.619, 8.644, 19.416], [1.742, 9.912, 11.004], [0.585, 9.659, 16.528], [4.137, 9.213, 14.155], [10.333, 1.895, 10.464], [6.316, 8.711, 20.73], [10.118, 6.552, 14.398], [5.349, 5.893, 16.59], [6.289, 2.039, 15.44], [8.015, 6.007, 15.826], [6.843, 10.241, 18.863], [5.731, 0.454, 15.154], [8.999, 10.011, 13.309], [6.319, 4.161, 18.543], [8.961, 7.116, 18.964]]}, "structure_after_r2SCAN": {"cell_angstrom": [10.5, 10.5, 30.0], "elements": "Si O O O O O Si O O O O O Si Si O Si O O O Si O O O Si O Si Si Si O O Si Si O Si Si Si O O O Si Si O Si O O Si O O O O O Si O Si O O O O Si O Si O Si O O O O O O O O O O O O O O O Hf Hf O O O O O Hf Hf Hf Hf O O O O O O O Hf O Hf Hf O Hf O Hf Hf O O O O O Hf O O O O O O Hf O O O Hf O O Hf Hf O Hf O O Hf O Hf Hf O Hf O O O O O O Hf Hf O Ba O Ti Ba Ba Ba O O O Ba Ti O O O Ba O O", "tags": "110111110011111110000100100001110110001000001000001010101010001011100111111222121221212111212211212222212221112112122112121111122212212211122211111111111111111111", "positions_angstrom": [[10.501, 3.19, 11.487], [3.749, 3.782, 11.94], [5.498, 1.942, 8.068], [5.999, 7.724, 11.894], [9.338, 4.282, 11.527], [3.757, 8.073, 10.014], [2.706, 6.924, 9.649], [0.818, 0.155, 13.722], [8.62, 5.064, 6.968], [3.021, 6.167, 8.274], [7.6, 2.313, 13.497], [5.382, 1.812, 12.263], [5.084, 8.619, 10.891], [7.012, 1.877, 11.996], [1.939, 2.385, 14.869], [8.913, 6.708, 14.922], [6.873, 5.288, 11.988], [2.45, 4.68, 6.065], [6.457, 4.384, 8.297], [3.416, 8.642, 6.529], [3.221, 0.674, 7.708], [8.097, 5.555, 9.63], [1.993, 8.897, 7.325], [6.089, 3.212, 7.245], [8.06, 7.024, 13.483], [8.752, 9.887, 7.59], [2.376, 6.126, 6.759], [6.188, 8.374, 8.08], [5.011, 3.895, 6.242], [3.743, 1.662, 10.178], [2.47, 4.771, 11.859], [3.947, 2.19, 11.729], [9.232, 0.253, 6.29], [7.841, 4.556, 10.934], [1.271, 6.827, 13.751], [0.744, 7.982, 7.851], [3.233, 3.182, 8.06], [9.786, 8.64, 7.762], [1.211, 7.627, 9.396], [7.53, 5.58, 8.084], [8.826, 3.444, 6.869], [0.48, 1.343, 7.908], [0.002, 1.269, 6.348], [3.533, 9.895, 5.498], [2.842, 5.969, 10.88], [3.462, 3.5, 6.461], [7.404, 2.807, 6.398], [4.726, 8.61, 7.462], [8.807, 0.345, 8.909], [3.287, 2.171, 5.554], [5.542, 6.484, 14.095], [3.953, 1.818, 8.609], [2.691, 1.471, 12.499], [2.821, 0.724, 6.101], [2.002, 5.39, 13.255], [9.991, 2.781, 5.941], [7.637, 0.511, 11.531], [9.069, 2.975, 8.411], [6.586, 6.581, 12.912], [6.768, 6.92, 7.662], [9.789, 1.638, 8.968], [0.836, 6.633, 6.921], [1.436, 1.608, 13.563], [7.237, 9.408, 7.416], [4.35, 9.683, 11.809], [1.355, 3.917, 11.043], [0.232, 2.577, 12.97], [3.229, 7.18, 5.848], [1.272, 0.677, 5.587], [0.838, 7.778, 12.53], [7.219, 3.058, 10.832], [6.127, 8.772, 9.637], [1.443, 4.44, 20.082], [9.469, 2.856, 18.381], [4.244, 2.544, 18.259], [10.603, 4.448, 24.008], [2.546, 4.454, 24.047], [8.114, 2.706, 22.239], [3.014, 0.782, 18.712], [1.398, -0.802, 23.628], [8.197, 1.416, 16.348], [10.64, 2.698, 22.05], [2.547, 7.947, 24.047], [6.772, 4.486, 20.332], [5.347, 4.46, 23.989], [10.841, -0.741, 19.911], [3.978, 7.953, 22.512], [10.885, 2.665, 19.885], [2.874, 4.505, 18.602], [3.102, 4.355, 16.601], [5.349, 0.959, 23.99], [1.476, 7.931, 20.311], [10.64, 6.2, 22.051], [5.389, 6.205, 22.03], [1.532, 0.921, 20.146], [4.364, 9.535, 18.518], [9.231, 4.456, 22.535], [6.972, 6.258, 18.413], [9.23, 0.956, 22.534], [1.398, 6.2, 23.629], [8.116, 6.208, 22.239], [6.639, -0.792, 23.622], [5.348, 7.957, 23.986], [2.963, 7.885, 18.93], [1.399, 2.699, 23.629], [2.86, -0.8, 22.229], [5.388, 2.703, 22.034], [6.782, 1.024, 19.711], [1.746, 6.277, 18.386], [3.046, 0.611, 16.67], [6.64, 2.707, 23.622], [9.471, 0.996, 20.332], [4.265, 6.241, 18.391], [7.788, 4.458, 24.052], [1.758, 2.636, 18.274], [2.862, 2.703, 22.232], [10.603, 7.956, 24.006], [3.513, 2.46, 16.202], [9.042, 8.146, 15.598], [2.549, 0.949, 24.047], [9.413, 8.08, 20.29], [6.64, 6.207, 23.619], [4.221, 4.414, 20.25], [4.262, 7.865, 20.444], [5.571, 6.16, 19.956], [8.178, 4.543, 18.891], [1.831, 9.521, 18.441], [3.979, 0.952, 22.515], [7.79, 0.959, 24.057], [8.112, -0.791, 22.24], [5.622, 2.742, 19.788], [7.787, 7.959, 24.053], [3.978, 4.455, 22.514], [5.765, -0.774, 19.9], [2.859, 6.203, 22.228], [9.23, 7.958, 22.533], [9.488, 4.445, 20.43], [2.192, 7.62, 14.809], [4.334, 0.934, 20.343], [5.387, -0.794, 22.034], [10.607, 0.95, 24.003], [10.638, -0.804, 22.048], [10.858, 6.213, 19.928], [8.36, 0.99, 18.368], [9.813, -0.367, 18.205], [10.165, 3.688, 15.717], [5.317, 2.531, 15.431], [8.058, 7.806, 18.954], [1.782, 9.679, 11.294], [0.72, 9.413, 16.081], [4.442, 8.929, 14.366], [10.324, 1.908, 10.465], [6.781, 7.878, 20.29], [10.423, 6.155, 14.484], [5.698, 5.214, 16.203], [6.872, 1.553, 15.053], [8.269, 5.442, 15.688], [7.331, 9.426, 18.431], [6.516, -0.069, 14.605], [8.711, 9.619, 13.226], [6.853, 3.192, 18.183], [9.412, 6.261, 18.52]]}, "run_times": ["melt and quench of 2 cells with the learned potential PET-MAD, 64 runs (162 atoms): 2,388 to 5,431 s each on 4 vCPUs (AMD EPYC, Intel Xeon).", "r²SCAN relaxation, 127 runs (162 atoms): 102 to 823 s each on 16 vCPUs (AMD EPYC, Intel Xeon).", "HSE06 single point, 4 runs (162 atoms): 502 to 1,070 s each on 16 vCPUs (AMD EPYC, Intel Xeon)."]}